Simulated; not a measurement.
{"formula": "CdO", "space_group": "Fm-3m", "property": "the optical frequencies, with the atoms that move in each", "method": {"name": "lattice dynamics at Γ, starting from the crystal as relaxed in r²SCAN+rVV10", "program": "our DFT code", "run_in": "r²SCAN+rVV10", "as_run": ["Our DFT code calculated the vibrations at Γ from displacements in r²SCAN+rVV10, for the relaxed crystal."], "in_general": "The harmonic frequencies at the zone centre of the primitive cell are calculated in the ground state's own method and magnetic order, for a metal or an insulator. They leave out the longitudinal shift, anharmonicity and the rest of the zone, so they can't show that a crystal is stable. Against 15 or more crystals' measurements, r²SCAN's and HSE06's highest frequency was typically 2 or 3% off, more if soft. Our DFT code gives the force constants, or VASP the forces on displaced atoms, from which our own scripts take them. The scripts impose the crystal's symmetry and the acoustic sum rule, and find the modes."}, "notes": ["Our DFT code calculated the vibrations at Γ from displacements in r²SCAN+rVV10, for the relaxed crystal."], "values": {"lowest_optical_vibration_at_Γ_in_cm⁻¹": 275, "highest_vibration_at_Γ_without_the_longitudinal_shift_in_cm⁻¹": 275}, "structure": {"cell": {"a": 4.687}, "sites": [["Cd", "4a", 0, 0, 0], ["O", "4b", 0.5, 0.5, 0.5]], "relaxed_in": "r²SCAN+rVV10", "starting_structure": "a measured one from the Crystallography Open Database"}, "notes_on_the_results": {"notes": ["Optical vibrations at Γ in cm⁻¹: 275 (×3). Its kinetic energy is 88% O and 12% Cd. In a polar crystal these are the transverse frequencies.", "Each element's frequency in cm⁻¹, if one of its atoms moved in every primitive cell, all in step, with the other atoms held, as a root mean square over sites and directions: Cd 97 and O 257. That leaves out the forces between an atom and its own copies, the nearest 3.3 Å away, so an atom that moved alone could be far faster. The root mean square of all the frequencies at Γ, with the three acoustic ones as zero, is 194 cm⁻¹."]}, "run_times": {"this_calculation": ["Our DFT code, r²SCAN+rVV10 finite-difference Γ-point phonons with their ground state (2 atoms, 20×20×20 k-mesh): 20 s on 16 vCPUs (Intel Xeon)."]}}